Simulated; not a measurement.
{"formula": "ZnIn2SnF6", "space_group": "R-3", "property": "effective masses", "method": {"name": "r²SCAN without spin–orbit coupling or phonons, as the bare bands' conductivity masses, averaged over each edge's carriers at 300 K", "program": "The DFT code and BoltzTraP2 26.3.1", "known_error": "In our tests against HSE06 with spin–orbit coupling, r²SCAN's mean masses were 8% off for the electrons of 12 semiconductors and 13% off for the holes of nine, which were mostly too light."}, "notes": ["A carrier's mass is the harmonic mean over directions.", "The distance to the next band is the least at one k-point, among the states within 0.1 eV of the edge.", "Spin–orbit coupling on its heavy atoms can change the masses markedly.", "Coordinates of k are in the reciprocal axes of the conventional cell.", "The remaining notes are on the crystal's structure and ground state.", "The gap of a halide in r²SCAN is typically 25 to 35% too narrow, by our tests."], "structure": {"cell": {"a": 6.589, "c": 12.777}, "sites": [["Zn", "3a", 0, 0, 0], ["In", "6c", 0, 0, 0.2426], ["Sn", "3b", 0, 0, 0.5], ["F", "18f", 0.0506, 0.2561, 0.1046]], "relaxed_in": "r²SCAN", "starting_structure": "a calculated one from the Alexandria database"}, "values": {"electron_mass_mₑ": 0.53, "electron_masses_by_direction_mₑ": {"in the ab plane": 0.75, "along c": 0.33}, "electron_density_of_states_mass_mₑ": 1.9, "effective_density_of_conduction_states_at_300_K_per_cm3": 6.6e+19, "conduction_bottom_at": "near k = (0.32, 0.35, 0.54)", "distance_to_the_next_conduction_band_eV": 0.93, "hole_mass_mₑ": 1.4, "hole_masses_by_direction_mₑ": {"in the ab plane": 3.1, "along c": 0.69}, "hole_density_of_states_mass_mₑ": 7.2, "effective_density_of_valence_states_at_300_K_per_cm3": 4.9e+20, "valence_top_at": "near k = (0, 0, 0.78)", "distance_to_the_next_valence_band_eV": 1.22}, "ground_state": {"method": "r²SCAN", "program": "dft", "energy_above_hull_meV_per_atom": 113, "magnetic_order": "none"}, "run_times": {"this_property": ["r²SCAN single point with band energies, 2 runs (10 atoms, 4×4×4 k-mesh): 6 s (bands at 1 k-point) and 11 s (bands at 70 k-points) on 4 vCPUs (AMD EPYC).", "r²SCAN single point with band energies, 4 runs (10 atoms, 4×4×4 k-mesh): from 7 s (bands at 255 k-points) to 9 s (bands at 320 k-points) on 16 vCPUs (AMD EPYC), summing to 32 s.", "BoltzTraP2, band interpolation and Boltzmann transport (10 atoms, 2 bands, 567 irreducible k-points): 5 s on 4 vCPUs (AMD EPYC).", "Together these used 10 vCPU-minutes."]}}